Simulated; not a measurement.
{"formula": "C10H2N4O8Pb3", "space_group": "C2/c", "property": "relaxed structure and formation energy", "method": {"name": "r²SCAN+rVV10", "program": "dft", "known_error": "On molecular and organic crystals with hydrogen in our tests, none with a Hubbard U, it put 14 formation energies 0.1 eV per atom below their measured enthalpies, and made volumes 5% too small, on average. Its competing phases and elements may have used any of our builds. Put on one zero, their energies agreed within 0.13 meV per atom in nine of ten, but about one magnetic run in fifty ended in another state."}, "notes": ["The values with spin–orbit coupling rest on a further run, with no atom moved. All the others leave it out. In our tests on four compounds of Pb, formation energies lay 0.12 eV per atom below measured enthalpies on average without the coupling, and 0.03 below with it.", "The hull is built from a list of measured and predicted phases of these elements, in the same method. Most of those were relaxed by a learned potential and then loosely by DFT, which in a few left the potential's cell as it was.", "Without spin–orbit coupling, which lowers free atoms of Tl, Pb, Bi and Po, the cohesive energy is too high.", "An organic compound can lie far above the hull and still keep, since its bonds change only over high barriers.", "The groups are judged by their atoms' distances, and leave out bonds to metals.", "A label such as Pb1 counts that element's sites, in the structure's order.", "The formation energy is relative to fcc Pb, graphite, O₂ molecules, N₂ molecules and H₂ molecules.", "Our list of phases has no other structure of this formula, so none was compared.", "The gap in r²SCAN+rVV10 is typically 20 to 30% too narrow, by our tests."], "values": {"formation_energy_eV_per_atom": -0.667, "energy_above_hull_meV_per_atom": 138, "cohesive_energy_eV_per_atom": 5.59, "band_gap_eV": 3.39, "gap_is_direct": false, "least_direct_gap_eV": 3.42, "density_g_per_cm3": 4.43, "volume_Å3_per_atom": 12.89, "magnetic_order": "none", "formation_energy_with_spin_orbit_eV_per_atom": -0.632, "band_gap_with_spin_orbit_eV": 3.31, "least_direct_gap_with_spin_orbit_eV": 3.34, "covalent_groups_of_non_metals_per_formula_unit": {"C5HN2O4": 2}, "dimensions_of_bonding": 3, "is_polar": false, "nearest_neighbours_Å": {"C–H": 1.08, "C–O": 1.24, "C–N": 1.33, "Pb–N": 2.36, "Pb–O": 2.43}, "neighbours": {"Pb1": "2 N at 2.36 Å and 2 O at 2.43 Å [PbN₂O₂, all to one side, with angles of 68, 78, 92 and 132°]", "Pb2": "5 O at 2.43 to 2.81 Å and 1 N at 2.50 Å [2 more O at 3.02 to 3.07 Å]", "C1": "1 H at 1.08 Å and 2 N at 1.33 and 1.34 Å (N–C–N 113°)", "C2 and C4": "1 N at 1.37 Å and 2 C at 1.40 to 1.48 Å", "C3 and C5": "2 O at 1.24 to 1.29 Å (122 to 123° apart) and 1 C at 1.48 Å", "O1 and O2": "1 C at 1.26 to 1.27 Å and 1 Pb at 2.43 to 2.47 Å (C–O–Pb 103 to 119°)", "O3 and O4": "1 C at 1.24 to 1.29 Å and 2 Pb at 2.43 to 2.81 Å", "N1 and N2": "2 C at 1.33 to 1.37 Å (106 to 107° apart) and 1 Pb at 2.36 to 2.50 Å", "H": "1 C at 1.08 Å"}, "shortest_distances_of_other_pairs_Å": {"Pb–C": 2.99}, "lowest_mixture_of_other_formulas": [{"formula": "PbCO3", "space_group": "Pnma", "share_of_atoms": 0.37, "formation_energy_eV_per_atom": -1.531, "structure_is_from": "the Materials Project"}, {"formula": "C", "share_of_atoms": 0.241}, {"formula": "C3H6N6", "space_group": "P2_1/c", "share_of_atoms": 0.185, "formation_energy_eV_per_atom": -0.23}, {"formula": "Pb2O(CO3)", "space_group": "P2_12_12_1", "share_of_atoms": 0.13, "formation_energy_eV_per_atom": -1.475, "structure_is_from": "the Materials Project"}, {"formula": "N2", "space_group": "P4_2/mnm", "share_of_atoms": 0.074, "formation_energy_eV_per_atom": -0.047, "structure_is_from": "the Materials Project"}], "energy_above_that_mixture_meV_per_atom": 138}, "measured": ["Measured at an unlisted temperature: a = 22.853 Å, b = 4.732 Å, c = 14.450 Å and β = 113.91° (Zeitschrift für Kristallographie - New Crystal Structures 224, 481, 2009; COD 8102474). The relaxed volume is 2.5% smaller. In the measured cell, the relaxed fractional coordinates put every atom but H within 0.16 Å of its measured place, and every H within 0.23 Å. A measured place of H is often rough, above all where it was found with X-rays, which hardly see H and put it too near the atom that it is bonded to.", "Measured: volume 13.23 Å³/atom (273 K, diffraction)."], "structure": {"cell": {"a": 22.564, "b": 4.704, "c": 14.423, "beta": 114.59}, "sites": [["Pb", "4e", 0, 0.0485, 0.25], ["Pb", "8f", 0.1975, 0.1206, 0.5986], ["C", "8f", 0.0805, 0.4923, 0.1512], ["C", "8f", 0.1094, 0.4582, 0.8138], ["C", "8f", 0.1114, 0.4522, 0.4135], ["C", "8f", 0.1455, 0.2713, 0.7823], ["C", "8f", 0.1953, 0.0523, 0.8346], ["O", "8f", 0.071, 0.2605, 0.4118], ["O", "8f", 0.1537, 0.448, 0.9952], ["O", "8f", 0.203, 0.0517, 0.4179], ["O", "8f", 0.2293, 0.0282, 0.2867], ["N", "8f", 0.0687, 0.3958, 0.2291], ["N", "8f", 0.1266, 0.3083, 0.6796], ["H", "8f", 0.0558, 0.4158, 0.0738]], "relaxed_in": "r²SCAN+rVV10", "before_relaxation": {"source": "a measured one from the Crystallography Open Database", "space_group": "C2/c", "cell": {"a": 22.853, "b": 4.732, "c": 14.45, "beta": 113.91}, "sites": [["Pb", "4e", 0, 0.0606, 0.25], ["Pb", "8f", 0.1979, 0.1365, 0.6032], ["C", "8f", 0.0822, 0.494, 0.156], ["C", "8f", 0.1089, 0.4522, 0.8163], ["C", "8f", 0.1095, 0.4553, 0.4151], ["C", "8f", 0.1461, 0.2738, 0.7862], ["C", "8f", 0.1964, 0.0637, 0.8395], ["O", "8f", 0.0694, 0.2682, 0.4136], ["O", "8f", 0.1507, 0.4477, 0.9971], ["O", "8f", 0.2019, 0.0517, 0.419], ["O", "8f", 0.2319, 0.0011, 0.2933], ["N", "8f", 0.0684, 0.3998, 0.2321], ["N", "8f", 0.1284, 0.3131, 0.6841], ["H", "8f", 0.0615, 0.4304, 0.0897]]}}, "notes_on_the_results": {"notes": ["DFT reaches this structure both by itself and after a learned potential has taken the relaxation's first steps. No distortion of lower symmetry was looked for, except any that an order of spins or orbitals brings, so the crystal may be unstable against one.", "Through its 2 O and 2 N, Pb1 shares no corner. Through its 5 O and 1 N, Pb2 shares an edge with 1 Pb, and corners with 2 Pb (Pb–O–Pb 135°). That count leaves out C.", "No moments survive from a start with parallel spins.", "The band gap is indirect, from a point near k = (1, 0.39, 0) to the zone-boundary point k = (1, 0, 0). The least direct gap lies at a point near k = (1.1, 0, −0.17). Here k is in the reciprocal axes of the conventional cell."]}, "run_times": {"relaxation_and_ground_state": ["The learned potential PET-MAD, first guess at the structure, which DFT may not use (54 atoms): 3.6 min on 4 vCPUs (Intel Xeon).", "r²SCAN+rVV10 single point, 4 runs (54 atoms): from 7 s (12 k-points) to 23 s (20 k-points, spin-polarised) on 16 vCPUs (AMD EPYC), summing to 71 s.", "r²SCAN+rVV10 relaxation, 2 runs (54 atoms): 23 s (15 k-points, 8 steps) and 41 s (24 k-points, 11 steps) on 16 vCPUs (AMD EPYC).", "r²SCAN+rVV10 single point with band energies, 3 runs (54 atoms, 24 k-points): from 13 s (bands at 10 k-points) to 26 s (bands at 50 k-points) on 16 vCPUs (AMD EPYC), summing to 60 s.", "r²SCAN+rVV10+SOC single point with band energies (54 atoms, 12 k-points, bands at 12 k-points): 35 s on 16 vCPUs (AMD EPYC).", "Together these used 76 vCPU-minutes."]}}